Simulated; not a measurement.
{"series": "decomposition of an adsorbed fragment, as the site changes (reaction: AsH* → As* + H*; crystal: Si; face: (001)-2×1; cover of the other sites: none)", "what_changes": "the site", "about": "These values are gathered from the members' own records, and the series may have further members that aren't given here. A pair of members is compared in the methods that have both. The methods disagree on it if two put it in opposite orders, each by more than any stated margin, and it's otherwise too close to tell if one is within that margin. Signs are counted likewise. A percentage is null where the mean size is within the margin. Agreement between methods doesn't show that they're right.", "quantities": [{"quantity": "the barrier from the lowest earlier minimum on the surface to the saddle, in eV", "methods_and_checks": ["Plane-wave PAW DFT on slabs in the DFT code, with no zero-point terms. A learned potential proposed the structures, r²SCAN+rVV10 converged them, and any other method is a single point on those. This sort of step missed our check against measurements. Against a barrier that we estimated from the measured lifetime of SiH₃ on Si(001) and an assumed prefactor, with zero-point terms added and the lowest of our mechanisms, r²SCAN+rVV10 was 0.34 eV too low (36% of its size). On the same structures the error was 0.34 eV (37%) in HSE06-D3(BJ), 0.53 eV (56%) in rev-vdW-DF2, 0.40 eV (43%) in RPBE. RPBE has no dispersion term, so can put a state that dispersion binds, as it does a large adsorbed molecule, far too high. The methods' agreement is therefore also counted without it."], "members": [{"member": "bridging neighbouring atoms of two dimers in one row (Si and Si)", "note": "Its own record lists a doubt.", "r²SCAN+rVV10": 1.49, "HSE06-D3(BJ)": 1.6, "rev-vdW-DF2": 1.1, "RPBE": 1.19}, {"member": "bridging the two atoms of one dimer (Si and Si)", "note": "Its own record lists a doubt.", "r²SCAN+rVV10": 0.64, "HSE06-D3(BJ)": 0.8, "rev-vdW-DF2": 0.59, "RPBE": 0.62}], "agreement": {"margin": 0.03, "all methods but RPBE": {"on_each_member's_sign": {"agree": 2, "disagree": 0}, "on_each_pair's_order": {"agree": 1, "disagree": 0}}, "all methods": {"on_each_member's_sign": {"agree": 2, "disagree": 0}, "on_each_pair's_order": {"agree": 1, "disagree": 0}}, "HSE06-D3(BJ) against r²SCAN+rVV10": {"on_each_member's_sign": {"agree": 2, "disagree": 0}, "on_each_pair's_order": {"agree": 1, "disagree": 0}, "mean_difference": 0.135, "mean_absolute_difference_as_percent_of_the_mean_size": 12.7, "mean_absolute_difference_in_changes_between_members_as_percent_of_their_mean_size": 5.9}, "rev-vdW-DF2 against r²SCAN+rVV10": {"on_each_member's_sign": {"agree": 2, "disagree": 0}, "on_each_pair's_order": {"agree": 1, "disagree": 0}, "mean_difference": -0.22, "mean_absolute_difference_as_percent_of_the_mean_size": 20.7, "mean_absolute_difference_in_changes_between_members_as_percent_of_their_mean_size": 40.0}, "RPBE against r²SCAN+rVV10": {"on_each_member's_sign": {"agree": 2, "disagree": 0}, "on_each_pair's_order": {"agree": 1, "disagree": 0}, "mean_difference": -0.16, "mean_absolute_difference_as_percent_of_the_mean_size": 15.0, "mean_absolute_difference_in_changes_between_members_as_percent_of_their_mean_size": 32.9}}}, {"quantity": "the largest rise on the whole way from the reactants to the products, any desorption included, in eV", "methods_and_checks": ["Plane-wave PAW DFT on slabs in the DFT code, with no zero-point terms. A learned potential proposed the structures, r²SCAN+rVV10 converged them, and any other method is a single point on those. This sort of step missed our check against measurements. Against a barrier that we estimated from the measured lifetime of SiH₃ on Si(001) and an assumed prefactor, with zero-point terms added and the lowest of our mechanisms, r²SCAN+rVV10 was 0.34 eV too low (36% of its size). On the same structures the error was 0.34 eV (37%) in HSE06-D3(BJ), 0.53 eV (56%) in rev-vdW-DF2, 0.40 eV (43%) in RPBE. RPBE has no dispersion term, so can put a state that dispersion binds, as it does a large adsorbed molecule, far too high. The methods' agreement is therefore also counted without it."], "members": [{"member": "bridging neighbouring atoms of two dimers in one row (Si and Si)", "note": "Its own record lists a doubt.", "r²SCAN+rVV10": 1.49, "HSE06-D3(BJ)": 1.6, "rev-vdW-DF2": 1.1, "RPBE": 1.19}, {"member": "bridging the two atoms of one dimer (Si and Si)", "note": "Its own record lists a doubt.", "r²SCAN+rVV10": 0.64, "HSE06-D3(BJ)": 0.8, "rev-vdW-DF2": 0.59, "RPBE": 0.62}], "agreement": {"margin": 0.03, "all methods but RPBE": {"on_each_member's_sign": {"agree": 2, "disagree": 0}, "on_each_pair's_order": {"agree": 1, "disagree": 0}}, "all methods": {"on_each_member's_sign": {"agree": 2, "disagree": 0}, "on_each_pair's_order": {"agree": 1, "disagree": 0}}, "HSE06-D3(BJ) against r²SCAN+rVV10": {"on_each_member's_sign": {"agree": 2, "disagree": 0}, "on_each_pair's_order": {"agree": 1, "disagree": 0}, "mean_difference": 0.135, "mean_absolute_difference_as_percent_of_the_mean_size": 12.7, "mean_absolute_difference_in_changes_between_members_as_percent_of_their_mean_size": 5.9}, "rev-vdW-DF2 against r²SCAN+rVV10": {"on_each_member's_sign": {"agree": 2, "disagree": 0}, "on_each_pair's_order": {"agree": 1, "disagree": 0}, "mean_difference": -0.22, "mean_absolute_difference_as_percent_of_the_mean_size": 20.7, "mean_absolute_difference_in_changes_between_members_as_percent_of_their_mean_size": 40.0}, "RPBE against r²SCAN+rVV10": {"on_each_member's_sign": {"agree": 2, "disagree": 0}, "on_each_pair's_order": {"agree": 1, "disagree": 0}, "mean_difference": -0.16, "mean_absolute_difference_as_percent_of_the_mean_size": 15.0, "mean_absolute_difference_in_changes_between_members_as_percent_of_their_mean_size": 32.9}}}, {"quantity": "the reaction energy, in eV", "methods_and_checks": ["Plane-wave PAW DFT on slabs in the DFT code, with no zero-point terms. A learned potential proposed the structures, r²SCAN+rVV10 converged them, and any other method is a single point on those. This sort of step missed our check against measurements. Against a barrier that we estimated from the measured lifetime of SiH₃ on Si(001) and an assumed prefactor, with zero-point terms added and the lowest of our mechanisms, r²SCAN+rVV10 was 0.34 eV too low (36% of its size). On the same structures the error was 0.34 eV (37%) in HSE06-D3(BJ), 0.53 eV (56%) in rev-vdW-DF2, 0.40 eV (43%) in RPBE. RPBE has no dispersion term, so can put a state that dispersion binds, as it does a large adsorbed molecule, far too high. The methods' agreement is therefore also counted without it."], "members": [{"member": "bridging neighbouring atoms of two dimers in one row (Si and Si)", "note": "Its own record lists a doubt.", "r²SCAN+rVV10": -0.99, "HSE06-D3(BJ)": -0.99, "rev-vdW-DF2": -1.08, "RPBE": -1.01}, {"member": "bridging the two atoms of one dimer (Si and Si)", "note": "Its own record lists a doubt.", "r²SCAN+rVV10": -0.27, "HSE06-D3(BJ)": -0.16, "rev-vdW-DF2": -0.05, "RPBE": -0.09}], "agreement": {"margin": 0.03, "all methods but RPBE": {"on_each_member's_sign": {"agree": 2, "disagree": 0}, "on_each_pair's_order": {"agree": 1, "disagree": 0}}, "all methods": {"on_each_member's_sign": {"agree": 2, "disagree": 0}, "on_each_pair's_order": {"agree": 1, "disagree": 0}}, "HSE06-D3(BJ) against r²SCAN+rVV10": {"on_each_member's_sign": {"agree": 2, "disagree": 0}, "on_each_pair's_order": {"agree": 1, "disagree": 0}, "mean_difference": 0.055, "mean_absolute_difference_as_percent_of_the_mean_size": 8.7, "mean_absolute_difference_in_changes_between_members_as_percent_of_their_mean_size": 15.3}, "rev-vdW-DF2 against r²SCAN+rVV10": {"on_each_member's_sign": {"agree": 2, "disagree": 0}, "on_each_pair's_order": {"agree": 1, "disagree": 0}, "mean_difference": 0.065, "mean_absolute_difference_as_percent_of_the_mean_size": 24.6, "mean_absolute_difference_in_changes_between_members_as_percent_of_their_mean_size": 43.1}, "RPBE against r²SCAN+rVV10": {"on_each_member's_sign": {"agree": 2, "disagree": 0}, "on_each_pair's_order": {"agree": 1, "disagree": 0}, "mean_difference": 0.08, "mean_absolute_difference_as_percent_of_the_mean_size": 15.9, "mean_absolute_difference_in_changes_between_members_as_percent_of_their_mean_size": 27.8}}}]}